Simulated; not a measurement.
{"formula": "AgFeP2O7", "space_group": "P2_1/c", "property": "band gap", "method": {"name": "HSE06, without phonons or spin–orbit coupling", "program": "dft", "known_error": "In our tests on 44 magnetic insulators of 3d metals, HSE06 missed the measured gap, mostly an edge of absorption, by 0.7 eV on average, and was usually too wide."}, "notes": ["Excitations within a partly filled d shell can absorb light far below this gap.", "Coordinates of k are in the reciprocal axes of the conventional cell.", "The remaining notes are on the crystal's structure and ground state.", "r²SCAN+U can choose the wrong magnetic order, or give one to a crystal that really has none."], "values": {"band_gap_eV": 3.42, "gap_type": "direct", "valence_top_at": "zone-boundary point k = (0, 0.5, 0)", "conduction_bottom_at": "zone-boundary point k = (0, 0.5, 0)", "least_direct_gap_eV": 3.42, "sizes_of_the_largest_moments_within_atomic_spheres_μB": {"Fe": 4.09}}, "structure": {"cell": {"a": 7.362, "b": 8.016, "c": 9.606, "beta": 111.85}, "sites": [["Ag", "4e", 0.2009, 0.0259, 0.1841], ["Fe", "4e", 0.2405, 0.008, 0.7478], ["P", "4e", 0.1754, 0.7079, 0.9521], ["P", "4e", 0.4235, 0.2465, 0.0428], ["O", "4e", 0.0366, 0.5843, 0.8456], ["O", "4e", 0.141, 0.6114, 0.3962], ["O", "4e", 0.1879, 0.6973, 0.113], ["O", "4e", 0.311, 0.2094, 0.8785], ["O", "4e", 0.3133, 0.1336, 0.6028], ["O", "4e", 0.3821, 0.6536, 0.9446], ["O", "4e", 0.4887, 0.0892, 0.1393]], "relaxed_in": "r²SCAN+U (U = 2.5 eV on Fe)", "starting_structure": "a measured one from the Crystallography Open Database"}, "ground_state": {"method": "r²SCAN+U", "program": "dft", "energy_above_hull_meV_per_atom": 0, "band_gap_eV": 2.15, "magnetic_order": "antiferromagnetic"}, "notes_on_the_results": {"notes": ["The conduction bands are as low at the zone-boundary point k = (0, 0.5, 0.5), to within 0.01 eV."]}, "run_times": {"this_property": ["HSE06 single point with band energies (44 atoms, 20 k-points, bands at 7 k-points, spin-polarised): 1.8 min on 32 vCPUs (AMD EPYC)."]}}